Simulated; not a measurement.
{"fragment": "Rh(acac)(cod)", "formula": "RhC13H19O2", "covered_by": "acac*, 2 in the cell, or 1.1 a nm²", "abbreviations": {"acac": "acetylacetonate, C5H7O2", "cod": "1,5-cyclooctadiene, C8H12"}, "face": "Rh(211)", "about": "Part of a network of reactions for the thermal atomic layer deposition of Rh on itself. The slab was cut from the crystal at rev-vdW-DF2's lattice (a = 3.811 Å), and is 8.4 Å thick, with its lowest 50% of atoms held. It has (111) terraces three atoms wide, between (100) steps. In rev-vdW-DF2's tests of this slab with Cl, CO and an adatom, a finer k-mesh than the energies' moved an energy of adsorption by up to 0.02 eV (1.3%), a wider cell (where the site was the same) by 0.006 eV (0.4%), and more held layers by 0.03 eV (1.7%), where the percentages are of those energies' mean size. The clean slab has no moment in rev-vdW-DF2, but r²SCAN+rVV10 has a magnetic state that is 2 meV an atom lower, which isn't used.", "method": "Plane-wave PAW DFT in our DFT code. rev-vdW-DF2 made the structures and vibrations, from starts that learned potentials proposed, and r²SCAN+rVV10, optB88-vdW and RPBE are single points on those structures. optB88-vdW is close kin to rev-vdW-DF2, so their agreement shows little. RPBE has no dispersion, so it binds large fragments too weakly, to the slab and to each other. A star marks what is adsorbed. Energies are electronic, with no zero-point energy unless they say so. PET-MAD ran with D3 dispersion. The slab is Rh120, with its lowest 60 atoms held, in a cell of 1.78 nm² by 27.5 Å, with a dipole correction. Its k-mesh is 2×2 shifted for structures and 2×2 shifted for energies, which are extrapolated from a Gaussian smearing of 0.2 eV. Each energy had a search for lower electronic states. rev-vdW-DF2's also tested for a magnet, and the other methods have spin only where it found one. In a bond or a structure the slab's atoms are marked (s) and the layer's (l), and z is from the slab's highest atom under the layer alone. Atoms count as bonded within 1.22 times the sum of their covalent radii plus 0.1 Å, and hollows of different stacking aren't told apart. Wavenumbers are with the slab held still, so by the reduced mass the stretch of a bond to one of its atoms is too low, by up to about half where that atom is much the lighter. The layer is held still too, so the stretch of a heavy atom's bond to one of its light atoms can be several times too low. The layer's copies are spectators, and whatever the equation names is added to them. Every structure has that same count, which stay whole on the slab but are arranged anew, and its energy is taken against the layer alone, as its own search arranged it, which needn't be the lowest way. What is added can squeeze the spectators into the rest of a small cell, which can cost more than on a wide face at this coverage. Only a metal atom that is added, bare or in a complex, may bond to spectators, and not if one of its ligands is their like. Any other bond to one counts as another species, and so as another step. Whether such a layer would form, or last at a process's temperature, isn't tested here.", "the_layer_alone_in_rev-vdW-DF2": {"copies_by_their_bonds": {"C to 1 Rh (×2); O to 1 Rh (×2)": 2}}, "known_errors": ["Against 9 binding energies of H, O and small molecules on Ru, Rh and Ir, derived from measurements, the mean absolute error was 0.33 eV (29% of the mean size) in rev-vdW-DF2, 0.49 (43%) in r²SCAN+rVV10, 0.33 (29%) in optB88-vdW and 0.29 (25%) in RPBE. In rev-vdW-DF2, all of them were too strong. RPBE's error is mostly that of NH₃ and two alkanes, which it binds too weakly or not at all. In rev-vdW-DF2, 7 differences between them of over 0.2 eV (0.61 on average) were 25% off, and 100% had the right sign. So rev-vdW-DF2 missed our pass mark (0.2 eV and 25%, with differences under 50% off and 85% right in sign). Trends between faces are barely tested. No measured case had a halogen, a precursor or a large ligand, or was on Mo or a compound.", "In all 26 whole reactions that were checked against tabulated enthalpies (of metal halides, carbonyls and RuO₄), all four methods put the way from the gaseous precursor to the film too far uphill, by a mean 1.6 to 1.9 eV a molecule (47% to 57% of the mean size). Their spread doesn't show this error, and how it's shared among the steps is unknown.", "That check is of clean faces. Among spectators only two values were checked, water's binding among O on Ru and CO's barrier to burning among O on Rh (with 0.44 of a layer, against the measured 0.5), and the mean absolute error was 0.18 eV (20% of the mean size) in rev-vdW-DF2, 0.33 (37%) in r²SCAN+rVV10, 0.18 (21%) in optB88-vdW and 0.27 (30%) in RPBE. These are too few for a pass.", "A lower arrangement may exist. A fragment that is no step's reactant has seldom had such a start.", "Of 161 random states and tops on covered faces, a search twice as long from another seed found one lower by over 0.1 eV for 29 (18%), by 1.12 eV at most, and only a higher one for 25. It found one for 1 of the 2 that had none.", "In 14 random cases with no spin in the narrower cells, VASP's r²SCAN+rVV10 gave the saddles' heights over their two ends within 0.008 eV of this program's on average (1.0% of their mean size), and 0.04 eV at worst."], "search": "The learned potential PET-MAD relaxed 56 starts, and then 48 changes to the lowest. The starts brought the free molecule down onto the layer or into a hole in it, or took its poses from the clean face, so a lower form may lie behind a barrier. One more had DFT's state on the clean face, held while the spectators settled. Some were set aside, as it bonded to a spectator (1 start). Another learned potential relaxed the lowest again. DFT relaxed 5 of the proposed structures.", "reaction": "Rh(acac)(cod)(g) → Rh(acac)(cod)*", "its_energy_eV": {"covered": {"rev-vdW-DF2": -3.48, "r²SCAN+rVV10": -4.2, "optB88-vdW": -3.56, "RPBE": 0.33, "range": "4.53 eV, 157% of their mean size (0.72 eV without RPBE)", "signs": "differ, but only by RPBE's"}, "clean": {"rev-vdW-DF2": -3.51, "r²SCAN+rVV10": -4.26, "optB88-vdW": -3.45, "RPBE": -0.16}}, "rise_from_the_clean_face_eV": {"rev-vdW-DF2": 0.03, "r²SCAN+rVV10": 0.06, "optB88-vdW": -0.11, "RPBE": 0.49, "range": "0.60 eV, 348% of their mean size (0.17 eV without RPBE)", "signs": "differ"}, "entrance": "PET-MAD pressed the molecule through the layer onto the slab and lifted it off in several ways, and DFT relaxed only the highest point of the lowest one or two, with the height of its centre held and springs that keep its bonds from stretching far, which can raise it. A point whose layer then moved by over 0.8 Å is passed over, so the easiest way in may be lower. It lay 4.2 Å from the slab, and at -0.28 eV against the free molecule in rev-vdW-DF2. So no clear barrier over the gas was seen, but the potential may hide one further in. The layer moved by up to 0.3 Å in that relaxation, so a point further in may lie higher.", "in_rev-vdW-DF2": {"bonded": "Rh to 5 Rh; O to 1 Rh (×2); C to 1 Rh (×2); C to 2 Rh; H to 1 Rh", "bonded_on_the_clean_face": "Rh to 5 Rh; C to 1 Rh (×4); O to 1 Rh (×2); H to 1 Rh", "bonds_to_the_slab_Å": {"Rh1–Rh(s)": [2.62, 2.66, 2.83, 2.84, 3.0], "O7–Rh(s)": [2.25], "C8–Rh(s)": [2.17], "C10–Rh(s)": [2.49], "O15–Rh(s)": [2.02], "C18–Rh(s)": [2.12, 2.53], "H19–Rh(s)": [1.92]}, "own_bonds_Å": {"C2–C6": 1.51, "Rh1–O7": 2.24, "C6–O7": 1.31, "C6–C8": 1.44, "C8–C10": 1.44, "C10–C11": 1.51, "C10–O15": 1.31, "Rh1–C16": 2.11, "C16–C18": 1.49, "C18–H19": 1.16, "C18–C20": 1.52, "C20–C23": 1.55, "Rh1–C26": 2.25, "C23–C26": 1.52, "Rh1–C28": 2.14, "C26–C28": 1.42, "C28–C30": 1.52, "C16–C33": 1.53, "C30–C33": 1.55}, "bader_charge_e": -0.41, "bader_charges_e": {"Rh1": 0.36, "C2": -0.01, "C6": 0.69, "O7": -1.07, "C8": -0.12, "C10": 0.67, "C11": 0.01, "O15": -1.03, "C16": -0.06, "C18": -0.14, "C20": 0.04, "C23": 0.04, "C26": -0.12, "C28": -0.07, "C30": 0.05, "C33": 0.04}, "work_function_eV": {"the_layer_alone": 4.69, "with_it": 4.03}, "wavenumbers_cm-1": "50 64 65 77 89 98 107 128 141 146 164 170 191 212 216 223 244 261 285 300 303 310 334 354 384 398 422 466 477 500 516 553 572 607 621 671 761 774 803 829 841 844 854 864 874 913 937 954 960 973 983 986 993 1001 1033 1042 1071 1121 1130 1152 1158 1182 1192 1199 1202 1232 1261 1285 1297 1308 1312 1325 1332 1335 1339 1341 1399 1405 1414 1417 1419 1424 1427 1429 1442 1448 2270 2747 2873 2884 2887 2895 2902 2914 2921 2924 2959 2965 2969 2971 2991 3026 3052 3058 3088", "to_the_nearest_spectators_Å": ["H3–O(l) 2.22", "H27–O(l) 2.89"], "structure_Å": "Rh1 0.00 0.00 1.02; C2 2.59 -2.02 2.32; H3 3.41 -2.75 2.29; H4 2.23 -1.96 3.36; H5 1.75 -2.37 1.69; C6 3.05 -0.65 1.90; O7 2.17 0.23 1.51; C8 4.43 -0.34 2.13; H9 5.02 -1.15 2.56; C10 5.08 0.95 2.06; C11 6.53 1.05 2.45; H12 6.59 1.49 3.47; H13 7.06 1.72 1.76; H14 7.03 0.07 2.45; O15 4.42 2.08 1.96; C16 -0.37 1.85 1.95; H17 0.22 2.56 1.34; C18 -1.83 2.06 1.74; H19 -2.03 3.20 1.68; C20 -2.76 1.46 2.79; H21 -2.43 1.79 3.79; H22 -3.78 1.87 2.65; C23 -2.85 -0.08 2.73; H24 -3.17 -0.45 3.73; H25 -3.65 -0.36 2.03; C26 -1.60 -0.86 2.35; H27 -1.84 -1.91 2.07; C28 -0.35 -0.71 3.00; H29 0.23 -1.63 3.11; C30 -0.09 0.37 4.03; H31 -0.96 0.44 4.71; H32 0.76 0.08 4.66; C33 0.20 1.74 3.36; H34 1.29 1.87 3.27; H35 -0.17 2.57 3.98; Rh(s) 0.00 1.39 -1.45; Rh(s) 0.55 -1.27 -1.45; Rh(s) 2.40 0.51 -0.71; Rh(s) -2.22 1.00 -0.06; Rh(s) -1.69 -1.68 -0.06; Rh(s) 4.83 -0.40 -0.01; Rh(s) 4.31 2.28 -0.05; Rh(s) -2.74 3.58 -0.07; O(l) 5.52 -3.39 2.08; O(l) -0.97 -4.67 1.93"}, "run_times": ["a search for a fragment's layers with the learned potential PET-MAD (260 atoms): 11,988 s on 16 vCPUs (AMD EPYC).", "anneals by molecular dynamics, and relaxations with a learned potential, and not DFT (148 atoms): 128 s on one shared H100.", "relaxations with a learned potential, and not DFT, 2 runs (148 to 183 atoms): 2 to 3 s each on one shared H100.", "rev-vdW-DF2 relaxation of a slab in our DFT code, 9 runs (148 to 183 atoms): 413 to 2,422 s each on 16 vCPUs (AMD EPYC, Intel Xeon).", "rev-vdW-DF2 single point on a slab in our DFT code, with a search for lower electronic states, 4 runs (148 to 183 atoms): 116 to 1,453 s each on 16 vCPUs (AMD EPYC, Intel Xeon).", "a search for a fragment's poses with the learned potential PET-MAD (155 atoms): 2,779 s on 16 vCPUs (AMD EPYC).", "a search for a fragment's poses among spectators with the learned potential PET-MAD (183 atoms): 2,738 s on 16 vCPUs (AMD EPYC).", "a search for spectators' places around a held fragment with the learned potential PET-MAD (183 atoms): 721 s on 16 vCPUs (Intel Xeon).", "r²SCAN+rVV10 single point on a slab in our DFT code, with a search for lower electronic states, 4 runs (148 to 183 atoms): 287 to 613 s each on 16 vCPUs (AMD EPYC, Intel Xeon).", "optB88-vdW single point on a slab in our DFT code, with a search for lower electronic states, 4 runs (148 to 183 atoms): 97 to 409 s each on 16 vCPUs (AMD EPYC, Intel Xeon).", "RPBE single point on a slab in our DFT code, with a search for lower electronic states, 4 runs (148 to 183 atoms): 86 to 311 s each on 16 vCPUs (AMD EPYC, Intel Xeon).", "rev-vdW-DF2 force constants of an adsorbate by finite differences in our DFT code, 6 runs (183 atoms): 2,277 to 4,316 s each on 16 vCPUs (AMD EPYC, Intel Xeon).", "rev-vdW-DF2 relaxation with a molecule's height held in our DFT code, with the learned potential PET-MAD choosing the steps, 2 runs (183 atoms): 727 to 4,227 s each on 16 vCPUs (AMD EPYC, Intel Xeon).", "a run of our DFT code that needed more memory, 2 runs (148 to 183 atoms): 425 to 1,293 s each on 16 vCPUs (AMD EPYC, Intel Xeon).", "rev-vdW-DF2 single point on a slab in our DFT code, with a search for lower electronic states, 2 runs (148 to 183 atoms): 466 to 529 s each on 32 vCPUs (AMD EPYC)."]}